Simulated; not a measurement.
{"formula": "Ti2CuZn", "space_group": "Fm-3m", "property": "optical response and colour of a metal", "method": {"name": "r²SCAN", "program": "dft", "known_error": "In our tests on 21 metals, its reflectance near 633 nm missed the measured one by 4 percentage points in the median, but by 19 to 28 in copper, TiN and AuAl₂, and in an earlier test by 38 in VN."}, "notes": ["The spectrum is that of independent particles, without local fields or spin–orbit coupling. The free electrons' damping isn't calculated, but taken as 0.1 eV. The transitions between bands are smeared by 0.1 eV, and their lifetimes, which would smooth peaks and dips, are left out.", "A reflectance is a flat surface's at normal incidence, and the colour is that of its mirror reflection in daylight. They and ε are means over polarisations. The film is free-standing and has that mean ε, and the sunlight is AM1.5G. The sphere is far smaller than the wavelength, and a value for a range is a mean over photon energy.", "r²SCAN puts the filled d bands of Cu too high, so any transitions from them begin too low, in a true metal by some tenths of an eV. These are the figures of the magnetic order that is given, and can change much with that order. The plasma energy and colour can be far off if the moments are false.", "The lowest plasmon is taken as the first energy at which ε₁ rises through zero with an ε₂ under 2, or under 5 if that zero is sharp. The strongest peak of energy loss can lie far higher. Over 8 eV ε₁ often grazes zero, so the plasmon can be many eV wide, and another zero could have counted. Its energy hasn't been tested against measurement.", "The remaining notes are on the crystal's structure and ground state.", "r²SCAN can give a metal moments that are too large, or that the real one lacks, and can choose the wrong order."], "structure": {"cell": {"a": 6.206}, "sites": [["Ti", "8c", 0.25, 0.25, 0.25], ["Cu", "4a", 0, 0, 0], ["Zn", "4b", 0.5, 0.5, 0.5]], "relaxed_in": "r²SCAN", "starting_structure": "a calculated one from the Alexandria database"}, "values": {"unscreened_plasma_energy_of_free_electrons_eV": 3.96, "lowest_plasmon_eV": 14.37, "interband_onset_eV": null, "reflectance_percent": {"450 nm": 48, "550 nm": 51, "633 nm": 49, "650 nm": 49}, "permittivity_at_633_nm": {"ε1": 3.8, "ε2": 18}, "interband_ε2": {"0.5 eV": 32, "0.75 eV": 28, "1 eV": 19, "1.25 eV": 20, "1.5 eV": 19, "2 eV": 18, "3 eV": 11, "5 eV": 10}, "colour_CIELAB": {"L*": 77, "a*": -4, "b*": 3, "C*": 5}, "sunlight_absorbed_by_an_opaque_piece_percent": 47, "daylight_through_a_10_nm_film_percent": 25, "absorption_of_a_small_sphere_in_water_um2_per_um3": {"400 to 700 nm": 17, "700 to 1350 nm": 6.6}, "mean_interband_ε2_from_800_to_2500_nm": 23}, "ground_state": {"method": "r²SCAN", "program": "dft", "energy_above_hull_meV_per_atom": 61, "magnetic_order": "ferromagnetic"}, "notes_on_the_results": {"notes": ["The mean ε₁ first rises through zero at 1.09 eV, but with an ε₂ of 18 that is too damped to count as a plasmon. The lowest zero that is sharp, or has little loss, is the plasmon at 14.37 eV.", "Up to 8 eV, the mean ε₂ of the transitions between bands has local peaks of 11 at 5.1 eV and 17 at 7.1 eV. It is already over 1 at 0.3 eV, the lowest energy that is looked at, so no onset is given. A clear window, in which it stays under 1 just above the plasmon, is looked for only where the plasmon lies under 5 eV.", "The absorption of a small sphere of it in water has no strong, clear peak between 0.5 and 5 eV, but rises to 40 μm² per μm³ by 5 eV. The sphere's plasmon needs ε₁ near −3.5 and a small ε₂.", "The remaining notes are on the crystal's structure and ground state.", "The search of magnetic orders also led to another form, with space group I4/mmm and 14.80 Å³ per atom, which is 19 meV per atom lower, and which the energy above the hull doesn't count."]}, "run_times": {"this_property": ["r²SCAN single point with independent-particle optics (4 atoms, 16×16×16 k-mesh, 58 bands, k·p interpolation between the k-points, spin-polarised): 65 s on 4 vCPUs (Intel Xeon)."]}}